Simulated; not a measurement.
{"formula": "C11H16N2O3", "space_group": "P-1", "property": "spin–orbit splittings at the band edges", "method": {"name": "r²SCAN with spin–orbit coupling", "program": "dft", "known_error": "In our tests on 11 semiconductors with no atom heavier than tellurium, r²SCAN's split-off energies were typically 5% under the measured ones (in Carrier and Wei, arXiv:cond-mat/0403409), while its gaps are usually too narrow, and its spin splittings have had only one test against measurement (Sakano et al., arXiv:1205.3005)."}, "notes": ["The bands, and so the gap, were made self-consistent with spin–orbit coupling, with no atom moved.", "The crystal has an inversion, which with time reversal keeps every level twofold, so no band's spins are split.", "Coordinates of k are in the reciprocal axes of the conventional cell.", "The remaining notes are on the crystal's structure and ground state.", "In a crystal of molecules, the gap in r²SCAN+rVV10 was typically 35 to 45% narrower than by G₀W₀ in our tests."], "structure": {"cell": {"a": 6.282, "b": 7.769, "c": 11.756, "alpha": 77.42, "beta": 82.14, "gamma": 75.8}, "sites": [["C", "2i", 0.0228, 0.2984, 0.2707], ["C", "2i", 0.1141, 0.0025, 0.1254], ["C", "2i", 0.1355, 0.9759, 0.2561], ["C", "2i", 0.1595, 0.4035, 0.8294], ["C", "2i", 0.2176, 0.1369, 0.2836], ["C", "2i", 0.2211, 0.4626, 0.1064], ["C", "2i", 0.2336, 0.3523, 0.5186], ["C", "2i", 0.2793, 0.0998, 0.4111], ["C", "2i", 0.2782, 0.7909, 0.3016], ["C", "2i", 0.3443, 0.2574, 0.4393], ["C", "2i", 0.421, 0.1635, 0.203], ["H", "2i", 0.0297, 0.0143, 0.6981], ["H", "2i", 0.0116, 0.1345, 0.0914], ["H", "2i", 0.0361, 0.9012, 0.1086], ["H", "2i", 0.0845, 0.3196, 0.5676], ["H", "2i", 0.1432, 0.3169, 0.9145], ["H", "2i", 0.1393, 0.0654, 0.47], ["H", "2i", 0.1741, 0.3252, 0.7611], ["H", "2i", 0.215, 0.6868, 0.2762], ["H", "2i", 0.2758, -0.0129, 0.0752], ["H", "2i", 0.3045, 0.4598, 0.8202], ["H", "2i", 0.286, 0.4652, 0.5375], ["H", "2i", 0.2768, 0.7606, 0.3967], ["H", "2i", 0.417, 0.982, 0.4197], ["H", "2i", 0.4486, 0.7806, 0.2646], ["H", "2i", 0.4936, 0.2927, 0.3915], ["H", "2i", 0.4609, 0.6593, 0.935], ["O", "2i", 0.1444, 0.7015, 0.6639], ["O", "2i", 0.2266, 0.5976, 0.0301], ["O", "2i", 0.4044, 0.9468, 0.7921], ["N", "2i", 0.0352, 0.447, 0.1817], ["N", "2i", 0.4013, 0.3211, 0.1201]], "relaxed_in": "r²SCAN+rVV10", "starting_structure": "a measured one from the Crystallography Open Database"}, "values": {"r²SCAN_gap_without_the_coupling_eV": 3.9, "r²SCAN_gap_with_the_coupling_eV": 3.9, "valence_top_at": "zone-boundary point k = (0.5, 0, 0)", "conduction_bottom_at": "zone-boundary point k = (0, 0.5, 0.5)", "valence_spin_splitting_meV": 0, "valence_spin_splitting_coefficient_α_eV_Å": 0, "conduction_spin_splitting_meV": 0, "conduction_spin_splitting_coefficient_α_eV_Å": 0}, "ground_state": {"method": "r²SCAN+rVV10", "program": "dft", "energy_above_hull_meV_per_atom": 146, "magnetic_order": "none"}, "notes_on_the_results": {"notes": ["Without the coupling, neither edge is a threefold level that lies clear of the other bands, so no split-off energy is given.", "The remaining notes are on the crystal's structure and ground state.", "Its volume ends 6% smaller than in the measured structure from which it began. The calculation leaves out thermal and zero-point expansion."]}, "run_times": {"this_property": ["r²SCAN single point, 2 runs (64 atoms): 9 s (18 k-points) and 21 s (90 k-points) on 16 vCPUs (AMD EPYC).", "r²SCAN single point with band energies, 2 runs (64 atoms, 18 k-points): 19 s (bands at 60 k-points) and 26 s (bands at 82 k-points) on 16 vCPUs (AMD EPYC).", "r²SCAN+SOC single point with band energies (64 atoms, 18 k-points, with a search for the band edges over many further k-points): 27 s on 16 vCPUs (AMD EPYC).", "Together these used 27 vCPU-minutes."]}}